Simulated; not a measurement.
{"formula": "La3Ga4Ge", "space_group": "I4/mcm", "property": "optical response and colour of a metal", "method": {"name": "r²SCAN", "program": "dft", "known_error": "In our tests on 21 metals, its reflectance near 633 nm missed the measured one by 4 percentage points in the median, but by 19 to 28 in copper, TiN and AuAl₂, and in an earlier test by 38 in VN."}, "notes": ["The spectrum is that of independent particles, without local fields or spin–orbit coupling. The free electrons' damping isn't calculated, but taken as 0.1 eV. The transitions between bands are smeared by 0.1 eV, and their lifetimes, which would smooth peaks and dips, are left out.", "A reflectance is a flat surface's at normal incidence, and the colour is that of its mirror reflection in daylight. They and ε are means over polarisations. The film is free-standing and has that mean ε, and the sunlight is AM1.5G. The sphere is far smaller than the wavelength, and a value for a range is a mean over photon energy.", "r²SCAN misplaces the f levels of La, so the transitions from or to them are unreliable.", "The lowest plasmon is taken as the first energy at which ε₁ rises through zero with an ε₂ under 2, or under 5 if that zero is sharp. The strongest peak of energy loss can lie far higher. Over 8 eV ε₁ often grazes zero, so the plasmon can be many eV wide, and another zero could have counted. Its energy hasn't been tested against measurement."], "values": {"unscreened_plasma_energy_of_free_electrons_eV": 2.81, "least_unscreened_plasma_energy_over_polarisations_eV": 2.55, "polarisation_of_plasmon_and_onset": "across c", "lowest_plasmon_eV": 12.99, "interband_onset_eV": null, "reflectance_percent": {"450 nm": 52, "550 nm": 48, "633 nm": 49, "650 nm": 48}, "permittivity_at_633_nm": {"ε1": 2.3, "ε2": 17}, "interband_ε2": {"0.5 eV": 76, "0.75 eV": 51, "1 eV": 26, "1.25 eV": 23, "1.5 eV": 19, "2 eV": 17, "3 eV": 13, "5 eV": 8.5}, "colour_CIELAB": {"L*": 75, "a*": 1, "b*": -3, "C*": 3}, "sunlight_absorbed_by_an_opaque_piece_percent": 44, "daylight_through_a_10_nm_film_percent": 27, "width_of_hyperbolic_range_eV": 0.0, "absorption_of_a_small_sphere_in_water_um2_per_um3": {"400 to 700 nm": 16, "700 to 1350 nm": 6.7}, "mean_interband_ε2_from_800_to_2500_nm": 36}, "structure": {"cell": {"a": 8.236, "c": 11.733}, "sites": [["La", "4a", 0, 0, 0.25], ["La", "8h", 0.1617, 0.6617, 0], ["Ga", "16l", 0.1419, 0.6419, 0.2983], ["Ge", "4c", 0, 0, 0]], "relaxed_in": "r²SCAN", "starting_structure": "a guess, made by putting other elements into another crystal's structure, and relaxing or resizing it with learned potentials"}, "ground_state": {"method": "r²SCAN", "program": "dft", "energy_above_hull_meV_per_atom": 94, "magnetic_order": "none"}, "notes_on_the_results": {"notes": ["The free electrons' plasma energy is 2.81 eV (2.9 across c and 2.5 along c). The plasmon is given for light polarised across c, where the crystal conducts best. That polarisation's ε₁ first rises through zero at 1.67 eV, but with an ε₂ of 16 that is too damped to count as a plasmon. The lowest zero that is sharp, or has little loss, is the plasmon at 12.99 eV.", "For light polarised across c, the ε₂ of the transitions between bands is already over 1 at 0.3 eV, the lowest energy that is looked at, so no onset is given. A clear window, in which it stays under 1 just above the plasmon, is looked for only where the plasmon lies under 5 eV.", "The absorption of a small sphere of it in water has no strong, clear peak between 0.5 and 5 eV, but rises to 60 μm² per μm³ by 5 eV. The sphere's plasmon needs ε₁ near −3.5 and a small ε₂.", "From 3.64 eV to 4.00 eV, ε₁ is negative for one polarisation and positive for another, and that is the widest of several such stretches. But to count as hyperbolic it has to be larger in size than ε₂ in both, and no such range is 0.05 eV wide. Within that stretch it comes nearest at 3.84 eV, where ε is −1.6 + 9.6i across c and 0.82 + 9.1i along c."]}, "run_times": {"this_property": ["r²SCAN single point with independent-particle optics (16 atoms, 144 k-points, 36-point k-mesh for the optics, 282 bands, k·p interpolation between the k-points): 4.8 min on 4 vCPUs (Intel Xeon)."]}}